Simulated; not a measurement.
{"formula": "Ag2InGaTe4", "space_group": "I-42m", "property": "infrared spectrum", "method": {"name": "r²SCAN+rVV10, from the harmonic vibrations at Γ and the Born charges, with the response to a field in r²SCAN", "program": "dft", "known_error": "In our tests of r²SCAN on 200 measured infrared and Raman lines of 41 crystals, half of the frequencies were within 1.6% and nine in ten within 7%, soft ones worst, but no intensity was compared with a measurement."}, "notes": ["By symmetry, the optical modes are 2A1 + 2B1, seen in Raman spectra alone; 4B2 + 6E, seen in both Raman and infrared spectra; and A2, seen in neither.", "Only a few kinds of bond are examined in naming a mode's motion, so it may also stretch others.", "The lines are at their harmonic, transverse frequencies. Stability away from Γ wasn't calculated. Intensities are areas, averaged over directions and for a mole of the formula as it's written. A relative one has the largest as 100, and is null where symmetry forbids the line. Brackets give the direction of the field that is absorbed. Only the main shares of the kinetic energy are given.", "The remaining notes are on the crystal's structure and ground state.", "r²SCAN+rVV10 puts Cu's and Ag's filled d levels too high, so such a compound's gap is typically 0.6 to 1.1 eV too narrow, and can close.", "With spin–orbit coupling a gap in r²SCAN+rVV10 is usually too narrow, so it needn't be nearer the real one than the gap without."], "caution": "Some of these results are doubtful; see the notes after them.", "structure": {"cell": {"a": 6.249, "c": 12.999}, "sites": [["Ag", "4d", 0, 0.5, 0.25], ["In", "2a", 0, 0, 0], ["Ga", "2b", 0, 0, 0.5], ["Te", "8i", 0.2372, 0.2372, 0.3763]], "relaxed_in": "r²SCAN+rVV10", "starting_structure": "a calculated one from the Alexandria database"}, "values": {"infrared_active_lines": 10, "strongest_line_cm-1": null}, "ground_state": {"method": "r²SCAN+rVV10", "program": "dft", "energy_above_hull_meV_per_atom": 18, "magnetic_order": "none"}, "notes_on_the_results": {"notes": ["In r²SCAN+rVV10 the least direct gap is only 0.20 eV, under our limit of 0.3 eV, below which the response to a field may not be converged. So the spectrum's numbers are only as calculated, and none but the number of lines counts as a value.", "The second strongest line, at 158 cm⁻¹, is 96% as strong as the strongest, so a small error could make them change places.", "The Born charges, as means over directions and each element's atoms, are 1.15 for Ag, 2.84 for In, 2.59 for Ga and −1.94 for Te. A line's dipole needn't follow from the mean Born charges, since their principal values run from 2.21 to 3.16 for In and from −2.95 to −1.15 for Te.", "The highest longitudinal wave lies at 220 cm⁻¹.", "Spin–orbit coupling closes the gap in r²SCAN+rVV10, so these values, which leave it out, may be far off.", "The remaining notes are on the crystal's structure and ground state.", "Another structure of this formula, one from the Materials Project in space group I-4, lies 17 meV per atom below the crystal."]}, "run_times": {"this_property": ["r²SCAN+rVV10 finite-difference Γ-point phonons with their ground state (8 atoms, 147 k-points): 70 s on 16 vCPUs (AMD EPYC).", "r²SCAN DFPT permittivity and Born charges with their ground state (8 atoms, 147 k-points, 8×8×8 k-mesh for the density and further k-points of its own for the field's response): 3.1 min on 16 vCPUs (AMD EPYC).", "Together these used 68 vCPU-minutes."]}}